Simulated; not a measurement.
{"formula": "Y8Si3PTe4", "space_group": "R-3m", "property": "electric field gradients and quadrupole couplings", "method": {"name": "r²SCAN+rVV10", "program": "dft", "known_error": "In our tests on 74 crystals, 83 quadrupole couplings of various elements lay typically 10% from the measured ones, and within 25% four times in five, though small ones can be far off."}, "notes": ["The gradients are for atoms at rest. Vzz is the tensor's principal value of largest size. A site's number counts its element's sites in the structure's order.", "Spin–orbit coupling is left out, which can move the gradients at and beside Te. In our tests it moved some heavy elements' by next to nothing, and Bi's in Bi₂Se₃ by over half."], "caution": "Some of these results are doubtful; see the notes after them.", "structure": {"cell": {"a": 8.39, "c": 21.151}, "sites": [["Y", "6c", 0, 0, 0.2399], ["Y", "18h", 0.1667, 0.8333, 0.5722], ["Si", "9d", 0.5, 0, 0.5], ["P", "3b", 0, 0, 0.5], ["Te", "3a", 0, 0, 0], ["Te", "9e", 0.5, 0, 0]], "relaxed_in": "r²SCAN+rVV10", "starting_structure": "a calculated one from the Alexandria database"}, "values": {"sites": {"Y1": {"Vzz_1e21_V_per_m2": 0.51, "asymmetry": 0.0}, "Y2": {"Vzz_1e21_V_per_m2": 1.87, "asymmetry": 0.47}, "Si": {"Vzz_1e21_V_per_m2": 0.29, "asymmetry": 0.0}, "P": {"Vzz_1e21_V_per_m2": 0.45, "asymmetry": 0.0, "Vzz_axis": "along c"}, "Te1": {"Vzz_1e21_V_per_m2": 1.17, "asymmetry": 0.0}, "Te2": {"Vzz_1e21_V_per_m2": 2.83, "asymmetry": 0.33}}}, "ground_state": {"method": "r²SCAN+rVV10", "program": "dft", "energy_above_hull_meV_per_atom": 2, "magnetic_order": "none"}, "notes_on_the_results": {"notes": ["By Löwdin's projections, P's p orbital along the axis of Vzz holds 1.39 electrons, and the two across it 1.37 each on average. These counts move charge from anions to cations, so they compare only between sites with like neighbours, and to about 0.03 electron. In our tests an imbalance of under 0.2 electron followed the gradient poorly.", "At Y1, Y2, Si, Te1 and Te2, a coarser mesh of k-points may change the gradient by up to a quarter, or by 0.04 × 10²¹ V/m² where it is small."]}, "run_times": {"this_property": ["r²SCAN+rVV10 single point with electric field gradients, 2 runs (16 atoms): 11 s (6×6×6 k-mesh) and 14 s (448 k-points) on 16 vCPUs (AMD EPYC).", "r²SCAN+rVV10 single point (16 atoms, 8×8×8 k-mesh): 33 s on 16 vCPUs (AMD EPYC).", "Together these used 15 vCPU-minutes."]}}